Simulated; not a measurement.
{"formula": "KYSiSe4", "space_group": "P2_1", "property": "band gap", "method": {"name": "HSE06, without phonons or spin–orbit coupling, but for the values that name the coupling", "program": "dft", "known_error": "In our tests on 150 semiconductors to which it gave 1 to 4 eV, HSE06 missed the measured gap by 0.3 eV on average, and was up to about 1 eV too narrow in ionic ones."}, "notes": ["HSE06's band edges were sought on its k-mesh, at points where the ground state's bands lie at or near their edges, and where its own levels pointed to a narrower gap. So a place that symmetry doesn't fix is usually taken from those bands, and is only rough.", "In our tests on 16 gaps under 4 eV, HSE06 with the coupling was 0.2 eV narrower than measured on average, and it can be 1 eV narrower in an ionic crystal.", "Coordinates of k are in the reciprocal axes of the conventional cell."], "values": {"band_gap_eV": 3.11, "gap_type": "indirect", "valence_top_at": "Γ", "conduction_bottom_at": "near k = (0.47, 0, −0.2)", "least_direct_gap_eV": 3.19, "least_direct_gap_at": "zone-boundary point k = (0.5, 0, −0.5)", "band_gap_with_spin_orbit_eV": 3.04}, "structure": {"cell": {"a": 6.638, "b": 6.911, "c": 8.797, "beta": 108}, "sites": [["K", "2a", 0.245, 0, 0.4382], ["Y", "2a", 0.2679, 0.9886, 0.948], ["Si", "2a", 0.282, 0.5256, 0.1781], ["Se", "2a", 0.0741, 0.5817, 0.9241], ["Se", "2a", 0.0845, 0.526, 0.3438], ["Se", "2a", 0.469, 0.263, 0.7733], ["Se", "2a", 0.4864, 0.2552, 0.2097]], "relaxed_in": "r²SCAN+rVV10", "starting_structure": "a calculated one from the Open Quantum Materials Database"}, "ground_state": {"method": "r²SCAN+rVV10", "program": "dft", "energy_above_hull_meV_per_atom": 0, "band_gap_eV": 2.6, "magnetic_order": "none"}, "notes_on_the_results": {"notes": ["The gap with spin–orbit coupling is HSE06's, less the 0.07 eV that the coupling takes from the gap in r²SCAN on this structure."]}, "run_times": {"this_property": ["HSE06 single point with band energies (14 atoms, 24 k-points, bands at 9 k-points): 48 s on 16 vCPUs (Intel Xeon).", "r²SCAN single point, 2 runs (14 atoms): 27 s (24 k-points) and 34 s (96 k-points) on 4 vCPUs (Intel Xeon).", "r²SCAN single point with band energies, 2 runs (14 atoms, 24 k-points): 11 s (bands at 84 k-points) and 11 s (bands at 37 k-points) on 16 vCPUs (AMD EPYC).", "r²SCAN+SOC single point with band energies (14 atoms, 24 k-points, with a search for the band edges over many further k-points): 56 s on 16 vCPUs (AMD EPYC).", "Together these used 38 vCPU-minutes.", "Of these, the runs added for a study of the band edges with spin–orbit coupling (methods run: r²SCAN, r²SCAN+SOC) used 25 vCPU-minutes.", "A calculation may also rest on runs that weren't added for it."]}}